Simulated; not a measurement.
{"formula": "CsBaPuO4", "space_group": "I4mm", "property": "refractive index and optical absorption", "method": {"name": "r²SCAN by independent particles, moved to HSE06's gap, without excitons, local fields, phonons or spin–orbit coupling", "program": "dft", "known_error": "We have no test on magnets, and in our tests on 54 other crystals with direct gaps over 1.2 eV, it missed the refractive index measured below the gap by 3% on average."}, "notes": ["Spin–orbit coupling, which is left out, splits a partly filled f shell, and may change the gap and this spectrum markedly.", "The onsets share the error of HSE06's gap. We have no test on such magnets, and in our tests on four magnetic dioxides of actinides HSE06 missed the measured gap by 0.3 eV on average.", "The remaining notes are on the crystal's structure and ground state.", "A partly filled 5f shell has several states in r²SCAN, and a calculation can end in one that is up to 0.1 eV per atom above the lowest, with another gap and another ranking of the magnetic orders.", "r²SCAN puts the filled 5f levels of plutonium too high and the empty ones too low, so the real gap may be much wider than r²SCAN's, as it was by 1.5 to 2 eV in our tests of three dioxides.", "r²SCAN can choose the wrong magnetic order, or give one to a crystal that really has none."], "caution": "Some of these results are doubtful; see the notes after them.", "values": {"refractive_index_at_long_wavelengths": 1.96, "electronic_permittivity": 3.84, "refractive_index_at_589_nm": 2.01, "refractive_index_at_589_nm_by_polarisation": {"across c": 1.98, "along c": 2.08}, "birefringence_at_long_wavelengths": 0.146, "birefringence_at_589_nm": 0.154, "abbe_number": 22, "onset_of_direct_absorption_at_1_per_μm_eV": 3.14, "onset_above_band_gap_eV": 0.33, "onset_of_direct_absorption_at_10_per_μm_eV": 3.45, "direct_absorption_at_589_nm_per_μm": 0, "efficiency_of_an_ideal_solar_cell_0.5_μm_thick_by_direct_absorption_percent": 2.0}, "structure": {"cell": {"a": 4.468, "c": 13.699}, "sites": [["Cs", "2a", 0, 0, 0], ["Ba", "2a", 0, 0, 0.2878], ["Pu", "2a", 0, 0, 0.6495], ["O", "2a", 0, 0, 0.5049], ["O", "2a", 0, 0, 0.7943], ["O", "4b", 0, 0.5, 0.1652]], "relaxed_in": "r²SCAN", "starting_structure": "a calculated one from the Alexandria database"}, "ground_state": {"method": "r²SCAN", "program": "dft", "energy_above_hull_meV_per_atom": 18, "magnetic_order": "antiferromagnetic"}, "notes_on_the_results": {"notes": ["Every transition is moved up by 1.93 eV, which makes the least direct gap 3.11 eV, as in HSE06. The band gap in HSE06 is 2.80 eV, and without phonons nothing is absorbed between the two.", "The transition across r²SCAN's least direct gap is forbidden or nearly so: its Kane energy 2|p|²/m is under 0.01 eV. No transition at that point up to 3.0 eV higher has a mean Kane energy of 1 eV.", "Some polarisation reaches 1 per μm at 3.11 eV, and each has done so by 3.61 eV. But they don't all reach it at once until 4.45 eV. By axis, it is first reached at 3.12 eV across c and 3.60 eV along c.", "Up to 10 eV, the mean ε₂, smoothed by 0.1 eV, has 5 peaks, of which the lowest in energy and the most prominent are 1.2 at 3.6 eV, 4.1 at 7.5 eV, 5.4 at 8.0 eV and 3.7 at 9.4 eV.", "Sunlight (AM1.5G) offers 3.1 mA/cm² above the band gap of 2.80 eV, of which a film 500 nm thick on a mirror, with no reflection at its front, absorbs 0.9 by direct transitions. With only the radiative loss of a perfect absorber with that gap, a film's efficiency would be 2.0%. With so indirect a gap a real film also absorbs with a phonon's help, as silicon does, and could be far more efficient. That is as uncertain as the absorption near the edge.", "The shift exceeds the gap that it corrects, so the strength of the absorption near the edge is uncertain. Where that absorption is strong, the index is uncertain too, even at long wavelengths. In a magnet one shift for all transitions is crude, and those within an ion's own shell, which colour many such crystals, are missing. Its magnetic order, with its orbitals, has less symmetry than the given structure, and so adds to any difference between polarisations. Domains, or warmth, would average that part out. With Pu, spin–orbit coupling could lower the edge by anything from almost nothing to about 1.2 eV, and no value from this spectrum is corrected for that. If p, d or f levels of Pu form a band edge, spin–orbit coupling mixes them, which can brighten a weak or forbidden transition, though not one that parity forbids, and can shrink the spread between polarisations. r²SCAN misplaces the f levels of Pu, so the transitions from or to them are unreliable.", "The order of its spins splits polarisations that the given structure makes alike, so the spread of the onsets is unsure, and the birefringence may owe something to that order.", "The remaining notes are on the crystal's structure and ground state.", "The ground state's moments on plutonium are the spins alone, without the orbital moments that spin–orbit coupling brings. The real moments on plutonium, and their order, may be quite different, or they may vanish.", "In its magnetic order, a distortion shifts atoms by up to 0.03 Å, which is averaged out in the structure that is given."]}, "run_times": {"this_property": ["HSE06 single point with band energies, 2 runs (14 atoms, 30 k-points, bands at 6 k-points, spin-polarised): 4.8 to 6.0 min each on 16 vCPUs.", "PBEsol+U single point, 2 runs (14 atoms, 12 k-points, spin-polarised): 8 to 13 s each on 4 vCPUs (Intel Xeon).", "PBEsol+U search for the lowest filling of the orbitals (14 atoms, 12 k-points, spin-polarised, light settings): 42 s on 4 vCPUs (Intel Xeon).", "r²SCAN single point with independent-particle optics, 2 runs (14 atoms, 144 k-points, spin-polarised): 75 s (1 k-point for the optics, 54 empty bands) and 29 min (88 empty bands, k·p interpolation between the k-points) on 16 vCPUs (Intel Xeon).", "Together these used 11 vCPU-hours."]}}